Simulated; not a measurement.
{"formula": "Ca2LaIrO6", "space_group": "P2_1/c", "property": "band gap", "method": {"name": "HSE06, without phonons or spin–orbit coupling", "program": "dft", "known_error": "In our one test on a magnet of a 4d or 5d metal HSE06's gap was about 2 eV wider than the measured one, and in 44 magnetic insulators of 3d metals it missed by 0.7 eV on average."}, "notes": ["The least direct gap is taken within one spin.", "HSE06's band edges were sought on its k-mesh, at points where the ground state's bands lie at or near their edges, and where its own levels pointed to a narrower gap. So a place that symmetry doesn't fix is usually taken from those bands, and is only rough.", "HSE06 with spin–orbit coupling isn't set up here for magnets.", "Spin–orbit coupling, which is left out, may change this gap.", "Coordinates of k are in the reciprocal axes of the conventional cell.", "The remaining notes are on the crystal's structure and ground state.", "Without a U, r²SCAN can turn an insulating oxide or halide with moments into a metal.", "The magnetic orders were compared without spin–orbit coupling, which is strong on Ir, and can change which is lowest.", "r²SCAN can give a metal moments that are too large, or that the real one lacks, and can choose the wrong order."], "caution": "Some of these results are doubtful; see the notes after them.", "structure": {"cell": {"a": 5.61, "b": 5.961, "c": 9.981, "beta": 124.8}, "sites": [["Ca", "4e", 0.244, 0.0519, 0.734], ["La", "2a", 0, 0, 0], ["Ir", "2d", 0.5, 0, 0.5], ["O", "4e", 0.1555, 0.0734, 0.2744], ["O", "4e", 0.2512, 0.6706, 0.0464], ["O", "4e", 0.4236, 0.2303, 0.0788]], "relaxed_in": "r²SCAN", "starting_structure": "a calculated one from the Open Quantum Materials Database"}, "values": {"band_gap_eV": 1.24, "gap_type": "indirect", "valence_top_at": "zone-boundary point k = (0.5, 0, −1)", "conduction_bottom_at": "Γ", "least_direct_gap_eV": 1.47, "least_direct_gap_at": "near k = (0, 0, 0.33)", "band_gap_with_spin_orbit_eV": null}, "ground_state": {"method": "r²SCAN", "program": "dft", "energy_above_hull_meV_per_atom": 91, "band_gap_eV": 0.0, "band_gap_with_spin_orbit_eV": 0.0, "magnetic_order": "ferromagnetic", "kind_of_order_is_decided_in_this_method": false}, "notes_on_the_results": {"notes": ["Both edges belong to the minority spin.", "HSE06 can hold up moments and open a false gap in a compound of a 4d or 5d metal that is really a metal, as many ruthenates and molybdates are.", "The structure was relaxed as a metal's, since r²SCAN leaves it no gap.", "The remaining notes are on the crystal's structure and ground state.", "The magnetic order is undecided, since the lowest states are too close to rank with confidence.", "The gap depends on the order: in r²SCAN and on the same k-points, another state, with opposed spins and no net moment, has a gap of 0.41 eV.", "Spin–orbit coupling takes the ground state's density of states at the Fermi level from 0.06 to 0.11 per eV per atom.", "By the formula's charges, its Ir has four 5d electrons, and in an octahedron spin–orbit coupling usually leaves such an ion with no moment (J = 0). So the real crystal may well have no moments on Ir, and no order of them. In our tests K₂OsBr₆ and Ba₂YIrO₆ kept their moments even with the coupling, though both are really non-magnetic (Warzanowski et al., doi:10.1103/PhysRevB.108.125120, 2023; and Hammerath et al., arXiv:1707.06027, 2017)."]}, "run_times": {"this_property": ["HSE06 single point with band energies (20 atoms, 60 k-points, bands at 9 k-points, spin-polarised): 66 s on 16 vCPUs (AMD EPYC)."]}}